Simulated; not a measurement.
{"formula": "LaSnO", "space_group": "P4/nmm", "property": "surface energy and work function", "of": {"face": "(1 0 1)", "termination": "Sn, with O at 0.26 Å beneath it as cut"}, "method": {"name": "r²SCAN on a slab", "program": "dft", "known_error": "In our r²SCAN tests, work functions were 0.2 eV too low on average and up to 0.7 (37 faces of 16 crystals), and five elements' mean surface energies within 21% of measurement; compounds' are untested."}, "notes": ["The surface stress is rough: in our test on one face of a metal, it went from 0.8 to 1.9 N/m with the mesh and the thickness.", "The cut breaks 10.5 La–Sn (3.77 Å), 5.2 La–La (3.76 Å), 5.2 La–O (2.37 Å) and 5.2 Sn–Sn (3.12 Å) bonds per nm², for the two new faces together.", "The slab is bare and stoichiometric. A learned potential (PET-OMat) chose its cut and starting positions, from which r²SCAN relaxed it. A reconstruction may have been missed, and no other thickness was tried.", "The values leave out spin–orbit coupling."], "values": {"surface_energy_J_per_m2": 0.67, "work_function_eV": 3.25, "tensile_surface_stress_averaged_over_directions_N_per_m": 0.1, "outer_atoms_move_out_from_slab_middle_A": {"Sn": -0.58}}, "structure": {"origin_choice": 2, "cell": {"a": 4.091, "c": 8.41}, "sites": [["La", "2c", 0.25, 0.25, 0.1432], ["Sn", "2c", 0.25, 0.25, 0.5702], ["O", "2a", 0.75, 0.25, 0]], "relaxed_in": "r²SCAN", "starting_structure": "a calculated one from the Alexandria database", "slab": {"atoms": 24, "thickness_A": 14.7, "surface_cell": {"a": 4.09, "b": 9.35, "gamma": 90.0}}}, "ground_state": {"method": "r²SCAN", "program": "dft", "energy_above_hull_meV_per_atom": 0, "magnetic_order": "none"}, "run_times": {"this_property": ["The learned potential PET-OMat, first guess at the structure, which DFT may not use (6 atoms): 9 s on 4 vCPUs (Intel Xeon).", "The learned potential PET-OMat, screening and relaxations of candidate slabs, 3 runs (at most 112 atoms): from 34 s (1 face) to 2.7 min (12 faces) on 16 vCPUs, summing to 4.0 min.", "r²SCAN relaxation in a fixed cell (24 atoms, 36 k-points, cell with vacuum, 6 steps): 3.1 min on 4 vCPUs (Intel Xeon Platinum 8488C).", "r²SCAN relaxation in a fixed cell, 3 runs (cell with vacuum): from 12 s (12 atoms, 81 k-points, 5 steps) to 94 s (48 atoms, 27 k-points, 7 steps) on 16 vCPUs (AMD EPYC), summing to 2.3 min.", "r²SCAN single point, 5 runs: from 16 s (6 atoms, 1,568 k-points) to 3.5 min (24 atoms, 84 k-points, cell with vacuum) on 4 vCPUs, summing to 5.8 min.", "r²SCAN single point, 3 runs: from 20 s (12 atoms, 896 k-points) to 3.0 min (48 atoms, 56 k-points, cell with vacuum) on 16 vCPUs (AMD EPYC), summing to 3.8 min.", "Together these used 3.3 vCPU-hours.", "These runs were for 4 cuts of its faces together."]}}